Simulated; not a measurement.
{"formula": "Sc6GeS5", "space_group": "C2/m", "property": "electric field gradients and quadrupole couplings", "method": {"name": "r²SCAN", "program": "dft", "known_error": "In our tests on 74 crystals, 83 quadrupole couplings of various elements lay typically 10% from the measured ones, and within 25% four times in five, though small ones can be far off."}, "notes": ["The gradients are for atoms at rest. Vzz is the tensor's principal value of largest size. A coupling is the size of eQVzz/h, for the isotope's tabulated quadrupole moment Q (Stone, IAEA, INDC(NDS)-0833, 2021). A site's number counts its element's sites in the structure's order."], "caution": "Some of these results are doubtful; see the notes after them.", "structure": {"cell": {"a": 6.452, "b": 11.171, "c": 6.451, "beta": 109.49}, "sites": [["Sc", "4i", 0.25, 0, 0.7514], ["Sc", "8j", 0.2507, 0.3341, 0.7507], ["Ge", "2a", 0, 0, 0], ["S", "2d", 0, 0.5, 0.5], ["S", "4g", 0, 0.3332, 0], ["S", "4h", 0, 0.1674, 0.5]], "relaxed_in": "r²SCAN", "starting_structure": "a calculated one from the Alexandria database"}, "values": {"sites": {"Sc1": {"Vzz_1e21_V_per_m2": -2.1, "asymmetry": 0.04, "Vzz_axis": "along its bonds to Ge and S", "isotope": "45Sc", "quadrupole_coupling_size_MHz": 11.1, "highest_NQR_line_MHz": 2.39}, "Sc2": {"Vzz_1e21_V_per_m2": -2.16, "asymmetry": 0.02, "Vzz_axis": "along its bonds to Ge and S", "isotope": "45Sc", "quadrupole_coupling_size_MHz": 11.5, "highest_NQR_line_MHz": 2.46}, "Ge": {"Vzz_1e21_V_per_m2": null}, "S1": {"Vzz_1e21_V_per_m2": -0.83, "asymmetry": 0.37, "isotope": "33S", "quadrupole_coupling_size_MHz": 1.4, "highest_NQR_line_MHz": 0.714}, "S2": {"Vzz_1e21_V_per_m2": 0.54, "asymmetry": 0.05, "isotope": "33S", "quadrupole_coupling_size_MHz": 0.91, "highest_NQR_line_MHz": 0.455}, "S3": {"Vzz_1e21_V_per_m2": -0.53, "asymmetry": 0.32, "isotope": "33S", "quadrupole_coupling_size_MHz": 0.885, "highest_NQR_line_MHz": 0.45}}}, "ground_state": {"method": "r²SCAN", "program": "dft", "energy_above_hull_meV_per_atom": 7, "magnetic_order": "none"}, "notes_on_the_results": {"notes": ["In 10²¹ V/m², Vzz comes out as +0.1 (asymmetry 0.96) at Ge. That isn't given as a value, since it changes much with the k-points.", "At S1, S2 and S3, a coarser mesh of k-points may change the gradient by up to a quarter, or by 0.04 × 10²¹ V/m² where it is small.", "Where the asymmetry is near 1, Vzz's sign and axis say little."]}, "run_times": {"this_property": ["r²SCAN single point with electric field gradients, 2 runs (12 atoms): 13 s (8×8×8 k-mesh) and 20 s (864 k-points) on 16 vCPUs (AMD EPYC)."]}}